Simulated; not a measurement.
{"formula": "Y3InO6", "space_group": "R-3", "property": "point defect", "of": {"defect": "Cl on O's site", "site": ["O", "18f", 0.0267, 0.2136, 0.4028]}, "method": {"name": "r²SCAN supercell at one k-point, searched from several starting structures in PBEsol, corrected for its size, and set against HSE06's band edges", "program": "VASP 6.6.1, with our DFT code for the band edges and the permittivity, and pydefect 0.10.1 for the correction", "known_error": "Twenty donors' levels were 0.15 eV from measured ones on average, but the seven deeper than 0.1 eV were 0.4 off and the worst 1.4; formation energies were 0.5 eV off for Schottky and Frenkel pairs, nearly all in halides, and a like calculation of neutral oxygen vacancies was 0.8 eV off."}, "notes": ["Charges from +1 to −1 were calculated, in a supercell of 60 atoms whose images lie 9.5 Å apart. There, at one mean-value k-point, away from Γ, VASP relaxed twelve defect structures with PBEsol, and then, with r²SCAN, the best at each charge that the defect held. A relaxation stops, often at its first step in the second functional, once it is predicted to gain under 4 meV more in the first or 8 meV in the second, and that gain is counted. One that runs out of steps may have up to 50 meV left. The size correction (after Kumagai and Oba) uses a static permittivity of 10.5 to 12.1 by axis. Of two sites it is on the one that is lowest at a charge of +1, by 0.79 eV in PBEsol. Its other charges were started only there, and on another site its levels may differ.", "The remaining notes are on the crystal's structure and ground state.", "The gap in r²SCAN is typically 20 to 30% too narrow, by our tests."], "caution": "Some of these results are doubtful; see the notes after them.", "values": {"host_band_gap_eV": 5.2, "stable_charges": null, "transition_levels": [{"charges": "+1/0", "above_valence_band_eV": null, "below_conduction_band_eV": null}, {"charges": "0/-1", "above_valence_band_eV": null, "below_conduction_band_eV": null}], "formation_energy_with_fermi_level_at_valence_band_top_eV": {"+1": -1.47, "0": null, "-1": 7.29}, "formation_energy_with_fermi_level_in_mid_gap_eV": 1.13, "growth_for_these_energies": {"favours_the_defect": "most", "chemical_potentials_from_elements_at_0_K_eV": {"Cl": -2.18, "O": -3.07}, "in_equilibrium_with": ["the phases into which the crystal would decompose, in its place", "solid In₂O₃ from the Materials Project", "solid Y₂O₃ from the Materials Project", "solid InO from Alexandria", "solid YOCl from the Materials Project"]}, "unpaired_electrons": {"+1": 0, "0": 1, "-1": 0}}, "structure": {"cell": {"a": 9.52, "c": 11.063}, "sites": [["Y", "18f", 0.0407, 0.2665, 0.2065], ["In", "3a", 0, 0, 0], ["In", "3b", 0, 0, 0.5], ["O", "18f", 0.0267, 0.2136, 0.4028], ["O", "18f", 0.028, 0.1872, 0.8752]], "relaxed_in": "r²SCAN", "starting_structure": "a calculated one from the Alexandria database"}, "ground_state": {"method": "r²SCAN", "program": "our DFT code", "energy_above_hull_meV_per_atom": 9, "magnetic_order": "none"}, "notes_on_the_results": {"notes": ["Aligned by the mean electrostatic potential, HSE06's valence-band top lies 0.73 eV below r²SCAN's, and its conduction-band bottom 0.24 eV above r²SCAN's, whose gap is 4.23 eV with the supercell's settings. Unless it is said below, a deep level stays put while those edges move, so its depth changes by that edge's shift.", "At a charge of +1, it has 1 In at 2.54 Å, 4 Y at 2.58 to 3.37 Å and 4 O at 2.94 to 3.08 Å, where O had 1 In at 2.20 Å, 3 Y at 2.22 to 2.34 Å and 2 O at 2.88 to 2.93 Å, and lies 0.5 Å off the site. At a charge of −1, it has 3 Y at 2.61 to 2.84 Å, 1 In at 2.78 Å and 3 O at 3.02 to 3.15 Å, where O had 1 In at 2.20 Å, 3 Y at 2.22 to 2.34 Å and 2 O at 2.88 to 2.93 Å, and lies 0.4 Å off the site, and one In atom has moved 0.9 Å away from the defect's site. At a charge of 0 the defect has the localised electron. 40% of its orbital is on one In, with 35% in all on three O nearby. The In's 5 bonds to O, of 2.10 to 2.21 Å, lengthen by between 0.10 and 0.19 Å, and its bond to Cl, of 2.54 Å, lengthens by 0.12 Å. The In moves 0.27 Å relative to those neighbours.", "These energies put the crystal 9 meV per atom above its competing phases of other formulas, which is within the functional's error, so it is taken as level with them, which narrows the chemical potentials' range or fixes them.", "The following capture's numbers are only for information, and aren't settled, since the energy of one of its two charges isn't. At a charge of 0 the defect can capture a hole from the valence-band top, which frees 4.33 eV. The atoms then move, by 3.9 amu^½ Å in mass-weighted distance, and give 1.57 eV to phonons, so the emission peaks at 2.77 eV. Of that relaxation, 0.28 eV is the correction for the cell's size, mostly for the ions' polarisation beyond it. The motion and its forces are only those within the cell. By the forces that set off that motion, the phonons' mean energy is 48 meV, and so the Huang–Rhys factor is 33. That makes the band 0.64 eV wide at half its height in the cold, and 0.75 eV at 300 K. The two states' parabolas cross 1.2 eV up, which is the classical barrier to capture without light. Any error in HSE06's gap passes into these energies.", "At a charge of 0 the electron is loosely trapped. In our tests such ones came out up to 1.1 eV deeper than in HSE06, so that charge's energy and levels aren't settled.", "These numbers aren't settled, and are only for information. The charges that came out stable are +1, 0 and −1. With the Fermi level at the valence-band top, the formation energy came out at 2.86 eV at a charge of 0. A localised carrier's energy is from an orbital of the distorted cell without it, and moves with its band edge from r²SCAN to HSE06. Counted from the valence-band top, the runs put the level (+1/0) at 4.33 eV and the level (0/−1) at 4.42 eV.", "Cl₂ and O₂ are taken as no richer than at 1000 K and 1 bar, and all else is at 0 K. With the Fermi level less than 1.47 eV above the valence-band top its energy is below zero, so it would form until it had pushed the Fermi level back.", "Only the nearest neighbours are listed, so longer bonds may be left out. HSE06 often makes so wide a gap too narrow, by a few tenths of an eV or, in the widest, by over 2 eV, so levels may lie further from one edge or both than is given, and one just inside the true gap may be missed. The edges' error also passes into the formation energies of charged states, and of those with a shallow or localised carrier.", "The remaining notes are on the crystal's structure and ground state.", "Learned potentials relaxed some other structures of this formula and put them higher, and DFT didn't calculate them, so one may still be lower."]}, "run_times": {"this_property": ["Our DFT code, r²SCAN single point (20 atoms, 32 k-points): 5 s on 4 vCPUs (AMD EPYC 9R45).", "Our DFT code, HSE06 single point with band energies (20 atoms, 3×3×3 k-mesh, bands at 2 k-points): 82 s on 16 vCPUs (AMD EPYC).", "Our DFT code, r²SCAN single point with band energies (20 atoms, 81 k-points, bands at 4 k-points): 15 s on 4 vCPUs (Intel Xeon Platinum 8259CL).", "Our DFT code, r²SCAN DFPT Γ-point phonons, permittivity and Born charges with their ground state (20 atoms, 32 k-points, further k-points of its own for the field's response): 24 s on 16 vCPUs (AMD EPYC).", "pydefect, finite-size charge corrections, 17 runs: 2 to 4 s each on 4 vCPUs (AMD EPYC), summing to 40 s.", "Its runs, timed or not, include those on the perfect crystal, and any on an element, but not those behind its hull of competing phases."]}}